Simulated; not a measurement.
{"formula": "C12H32N2O20P4Sn6", "space_group": "P-1", "property": "band gap", "method": {"name": "HSE06, without phonons or spin–orbit coupling, but for the values that name the coupling", "program": "dft", "known_error": "In our tests on crystals other than halides to which it gave 4 to 6 eV, HSE06 missed 14 measured band gaps by 0.4 eV on average, nearly always too narrow, and 28 edges of absorption by as much, either way."}, "notes": ["The change that spin–orbit coupling makes to the gap is from HSE06 made self-consistent with it.", "Coordinates of k are in the reciprocal axes of the conventional cell."], "structure": {"cell": {"a": 6.712, "b": 10.74, "c": 11.439, "alpha": 88.31, "beta": 80.25, "gamma": 73.39}, "sites": [["N", "2i", 0.0546, 0.2101, 0.3268], ["H", "2i", 0.0291, 0.268, 0.2528], ["H", "2i", 0.051, 0.3772, 0.5725], ["H", "2i", 0.099, 0.8072, 0.5016], ["H", "2i", 0.1738, 0.0107, 0.3555], ["H", "2i", 0.1993, 0.4267, 0.3126], ["H", "2i", 0.2131, 0.0586, 0.2062], ["H", "2i", 0.2206, 0.5422, 0.6206], ["H", "2i", 0.268, 0.76, 0.6087], ["H", "2i", 0.2647, 0.1709, 0.447], ["H", "2i", 0.3053, 0.5785, 0.4725], ["H", "2i", 0.3572, 0.3777, 0.4233], ["H", "2i", 0.3799, 0.1904, 0.2981], ["H", "2i", 0.379, 0.9089, 0.4932], ["H", "2i", 0.4213, 0.0946, 0.5986], ["H", "2i", 0.4239, 0.817, 0.2886], ["H", "2i", 0.4319, 0.2524, 0.8259], ["Sn", "2i", 0.091, 0.695, 0.1762], ["Sn", "2i", 0.3361, 0.5814, 0.8785], ["Sn", "2i", 0.3287, 0.8956, 0.9786], ["C", "2i", 0.0205, 0.427, 0.4892], ["C", "2i", 0.0989, 0.072, 0.2882], ["C", "2i", 0.1327, 0.7445, 0.5772], ["C", "2i", 0.1716, 0.6026, 0.5455], ["C", "2i", 0.2137, 0.3711, 0.3942], ["C", "2i", 0.2453, 0.229, 0.3677], ["P", "2i", 0.1284, 0.9799, 0.7361], ["P", "2i", 0.2047, 0.3415, 0.0388], ["O", "2i", 0.0011, 0.6269, 0.8698], ["O", "2i", 0.0344, 0.0974, 0.8215], ["O", "2i", 0.1727, 0.3104, 0.9143], ["O", "2i", 0.2369, 0.0103, 0.6168], ["O", "2i", 0.2509, 0.7227, 0.0112], ["O", "2i", 0.2653, 0.8681, 0.8006], ["O", "2i", 0.2914, 0.4622, 0.0298], ["O", "2i", 0.3621, 0.2277, 0.0884], ["O", "2i", 0.4203, 0.7887, 0.208], ["O", "2i", 0.4695, 0.8602, 0.4232]], "relaxed_in": "r²SCAN+rVV10", "starting_structure": "a measured one from the Crystallography Open Database"}, "values": {"band_gap_eV": 4.55, "gap_type": "direct", "valence_top_at": "zone-boundary point k = (0, 0.5, 0)", "conduction_bottom_at": "zone-boundary point k = (0, 0.5, 0)", "least_direct_gap_eV": 4.55, "band_gap_with_spin_orbit_eV": 4.53, "least_direct_gap_with_spin_orbit_eV": 4.53}, "ground_state": {"method": "r²SCAN+rVV10", "program": "dft", "energy_above_hull_meV_per_atom": 78, "band_gap_eV": 3.89, "band_gap_with_spin_orbit_eV": 3.88, "magnetic_order": "none"}, "notes_on_the_results": {"notes": ["The conduction bands are as low at the zone-boundary point k = (0, 0.5, −0.5), to within 0.01 eV."]}, "run_times": {"this_property": ["HSE06 single point with band energies (76 atoms, 12 k-points, bands at 7 k-points): 43 s on 32 vCPUs (AMD EPYC).", "HSE06 single point with band energies (76 atoms, 6 k-points, bands at 2 k-points): 33 s on 16 vCPUs (AMD EPYC).", "HSE06+SOC single point with band energies (76 atoms, 6 k-points, bands at 2 k-points): 2.4 min on 32 vCPUs (AMD EPYC).", "Together these used 1.8 vCPU-hours."]}}